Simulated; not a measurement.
{"formula": "AuSbTe", "space_group": "C2/c", "property": "band gap", "method": {"name": "HSE06, without phonons or spin–orbit coupling, but for the values that name the coupling", "program": "dft"}, "notes": ["HSE06's band edges were sought on its k-mesh, at points where the ground state's bands lie at or near their edges, and where its own levels pointed to a narrower gap. So a place that symmetry doesn't fix is usually taken from those bands, and is only rough.", "The change that spin–orbit coupling makes to the gap is from HSE06 made self-consistent with it.", "Coordinates of k are in the reciprocal axes of the conventional cell.", "The remaining notes are on the crystal's structure and ground state.", "The ground state's two gaps alone don't show whether spin–orbit coupling has inverted the bands."], "values": {"band_gap_eV": 0.43, "gap_type": "indirect", "valence_top_at": "near k = (0.94, 0.26, −0.07)", "conduction_bottom_at": "near k = (0.45, 0.47, −0.41)", "least_direct_gap_eV": 0.7, "least_direct_gap_at": "near k = (0.76, 0.25, −0.47)", "band_gap_with_spin_orbit_eV": 0.39, "least_direct_gap_with_spin_orbit_eV": 0.63}, "structure": {"cell": {"a": 12.053, "b": 4.527, "c": 12.442, "beta": 106}, "sites": [["Au", "8f", 0.1282, 0.2249, 0.1273], ["Sb", "8f", 0.0296, 0.2185, 0.9045], ["Te", "8f", 0.1995, 0.1507, 0.3544]], "relaxed_in": "r²SCAN+rVV10", "starting_structure": "a calculated one from the Open Quantum Materials Database"}, "ground_state": {"method": "r²SCAN+rVV10", "program": "dft", "energy_above_hull_meV_per_atom": 0, "band_gap_eV": 0.23, "band_gap_with_spin_orbit_eV": 0.19, "magnetic_order": "none"}, "notes_on_the_results": {"on_the_method": {"known_error": "In our tests on 27 semiconductors to which it gave under 1 eV, HSE06 missed the measured gap by 0.2 eV on average."}}, "run_times": {"this_property": ["HSE06 single point with band energies, 10 runs (12 atoms): from 34 s (16 k-points, bands at 14 k-points) to 63 s (60 k-points, bands at 16 k-points) on 16 vCPUs (AMD EPYC), summing to 8.0 min.", "HSE06+SOC single point with band energies, 4 runs (12 atoms, 30 k-points): from 4.7 min (bands at 1 k-point) to 6.9 min (bands at 15 k-points) on 16 vCPUs (AMD EPYC), summing to 23 min.", "Together these used 8.2 vCPU-hours."]}}